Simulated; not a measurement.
{"formula": "BaGa2Si2O8", "space_group": "C2/c", "property": "the electronic and static permittivities, Born charges and optical vibrations at Γ", "method": {"name": "the dielectric response, starting from the crystal as relaxed in revPBE+D3", "program": "our DFT code", "run_in": "revPBE+D3", "as_run": ["Our DFT code calculated the response to a field and the vibrations at Γ by perturbation theory in revPBE+D3, for the relaxed crystal."], "by_quantity": ["birefringence: revPBE+D3, of the electrons alone, at long wavelengths; in size", "refractive index: revPBE+D3, of the electrons alone, at long wavelengths"], "in_general": "Perturbation theory gives the electronic permittivity and, except in most magnets, the Born charges. Where it can't take the ground state's functional, another stands in. Harmonic vibrations give the ions' part. Against measurements, r²SCAN's electronic permittivity was typically 5% off (HSE06's 2%), at worst 31% high or 66% low, and the top frequency 3%. Across 120 crystals, r²SCAN's static permittivity was typically 4% off below 20, and 21% above. Our DFT code gives the electrons' response and force constants. A repeat uses VASP. Our own scripts take slopes where runs give only forces or Berry phases, impose symmetry and sum rules, find the modes, and apply Gonze and Lee's formulas."}, "notes": ["Our DFT code calculated the response to a field and the vibrations at Γ by perturbation theory in revPBE+D3, for the relaxed crystal."], "values": {"electronic_permittivity": 2.84, "static_permittivity": 8.6, "refractive_index": 1.685, "birefringence": 0.019, "lowest_optical_vibration_at_Γ_in_cm⁻¹": 43, "highest_vibration_at_Γ_without_the_longitudinal_shift_in_cm⁻¹": 1038, "highest_vibration_at_Γ_with_the_longitudinal_shift_in_cm⁻¹": 1057}, "structure": {"cell": {"a": 13.568, "b": 13.327, "c": 8.768, "beta": 100.72}, "sites": [["Ba", "8f", 0.1845, 0.25, 0.2124], ["Ga", "8f", 0.0761, 0.1232, 0.5325], ["Ga", "8f", 0.1298, 0.4349, 0.8826], ["Si", "8f", 0.0766, 0.362, 0.5179], ["Si", "8f", 0.1449, 0.0702, 0.9032], ["O", "8f", 0.0448, 0.3674, 0.9903], ["O", "8f", 0.0612, 0.1165, 0.9979], ["O", "8f", 0.1057, 0.2493, 0.4631], ["O", "8f", 0.1146, 0.4295, 0.3828], ["O", "8f", 0.1355, 0.0515, 0.3931], ["O", "8f", 0.1407, 0.3835, 0.6917], ["O", "8f", 0.1445, 0.1206, 0.7332], ["O", "8f", 0.2504, 0.1159, 0.0046]], "relaxed_in": "revPBE+D3", "starting_structure": "a measured one from the Crystallography Open Database"}, "notes_on_the_results": {"notes": ["Electronic permittivity ε∞, with the ions held: 2.84 along b, and from 2.81 to 2.87 in the plane of a and c, with a mean of 2.84. Well below the gap and above the vibrations, the mean gives a refractive index of 1.685, and the birefringence is 0.019.", "Born charges in e, as means over directions, with their range over an element's sites: Ba +2.74, Ga +2.77 to +2.79, Si +3.06 to +3.11, O −1.92 to −1.69.", "Static permittivity, with the ions free and the cell held: 8.52 along b, and from 6.76 to 10.4 in the plane of a and c, with a mean of 8.56. Of the 5.72 that the ions add to the mean, 1.16 comes from the vibration at 59 cm⁻¹ (kinetic energy 53% Ba, 28% O and 13% Ga) and 0.66 from that at 94 cm⁻¹ (63% Ba, 20% O and 12% Ga). The lowest vibration that adds 0.1 or more is at 48 cm⁻¹ (58% Ba, 21% O and 15% Ga), and adds 0.20. The polar vibrations' mean frequency, weighted by what each adds and taken over inverse squares, is 95 cm⁻¹.", "Optical vibrations at Γ, without the longitudinal shift, run from 43 to 1038 cm⁻¹, and number 153. The lowest one's kinetic energy is 71% Ba and 20% O, and the highest one's 67% O and 33% Si. With the field that a long polar wave brings, the highest frequency in any direction is 1057 cm⁻¹."]}, "run_times": {"this_calculation": ["Our DFT code, revPBE+D3 DFPT Γ-point phonons, permittivity and Born charges with their ground state (52 atoms, 18 k-points, 18-point k-mesh for the density and further k-points of its own for the field's response): 2.9 min on 16 vCPUs (AMD EPYC)."]}}